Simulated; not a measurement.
{"title": "On α-AlF₃(01-12) with one added AlF₃ unit, one Al atom takes 3 CH₃ in exchange for the surface's halide", "sort": "ligand exchange", "process": "A model of a step in thermal atomic layer etching. Materials and reagents are varied systematically, so this pair needn't be a known or workable etch.", "surface": "α-AlF₃(01-12) with one added AlF₃ unit. The reacting atom is the added Al. It starts with 5 F as neighbours, of which 1 F is terminal.", "notation": "Each energy is that of its equation's right side less the left, so it's negative where energy is released. What isn't in square brackets is a gas.", "series": [{"series": "On fluorides and fluorinated surfaces, a metal atom takes 3 CH₃ in exchange for the surface's halide", "what_changes": "the surface", "here": "α-AlF₃(01-12) with one added AlF₃ unit"}, {"series": "On surfaces of AlF₃, a metal atom takes 3 CH₃ in exchange for the surface's halide", "what_changes": "the face or the site", "here": "α-AlF₃(01-12) with one added AlF₃ unit"}, {"series": "On α-AlF₃(01-12) with one added AlF₃ unit, one Al atom takes 3 of an anionic ligand in exchange for the surface's halide", "what_changes": "the ligand", "here": "CH₃"}, {"series": "On α-AlF₃(01-12) with one added AlF₃ unit, one Al atom takes one CH₃ after another", "what_changes": "their number", "here": 3}, {"series": "On fluorides and fluorinated surfaces, a metal atom takes as many CH₃ as its valence", "what_changes": "the surface", "here": "α-AlF₃(01-12) with one added AlF₃ unit"}], "method": {"slab": "The slab was cut from the crystal, at r²SCAN+rVV10's lattice, as a stoichiometric and nonpolar one whose ending the learned potential PET-MAD chose. Both its sides were relaxed in r²SCAN+rVV10 before its lowest atoms were held. One formula unit was then put on top, in the lowest place that the potential found, as a model of a rough surface. For this record DFT relaxed all but the 56 held atoms of the slab's 196 (Al₄₉F₁₄₇), in a periodic cell of 13.87 by 13.87 Å at 88° (1.92 nm²) that is 32.5 Å high.", "dft": "Plane-wave PAW DFT in our DFT code, with a cutoff of 570 eV (around which the plane waves fade out), the Γ point alone, Gaussian smearing of 0.02 eV and a dipole correction. Each gas is one molecule in a box, at the same cutoff. Structures were converged on r²SCAN+rVV10's own forces, to 0.03 eV/Å unless a doubt says otherwise, by our optimiser, in which a learned potential only chooses the next point. Each energy is then a single point with a search for lower electronic states, magnetic ones included. The values in HSE06-D3(BJ), rev-vdW-DF2, RPBE and ωB97M-V are such single points on r²SCAN+rVV10's structures, and not those methods' own minima or saddles. RPBE has no dispersion term, so can put a state that dispersion binds, as it does a large adsorbed molecule, far too high.", "search": "Each changed surface was searched with the potential PET-MAD-S 1.6, learned from r²SCAN without spin, with D3(BJ) added, in 432 to 480 relaxations from random starts, short hot dynamics, ligands placed anew and hops of anions. Only forms in which every ligand is whole and bonded to the reacting atom, and no other metal atom has moved by over 1.6 Å, were counted. Those counts include a deeper search, from new starts and with more moves of anions, for the surface with 2 CH₃ on its Al atom and 2 F fewer, the surface with 3 CH₃ on its Al atom and 3 F fewer and the surface without its Al atom and 3 F. The vacancy was also searched without the limit on moves, which gained 0.1 eV at most. Molecules' shapes and spins were searched with the learned potential OrbMol-v2. DFT relaxed the lowest one or few of each, and its own lowest is given. A lower form may exist.", "crystal": "The bulk crystal is AlF₃ in the space group R-3c, relaxed in r²SCAN+rVV10, with a 5×5×5 mesh of k-points."}, "known_errors": ["This sort missed our check against the temperatures at which chlorosilanes and TiCl₄ begin to etch fluoride powders, which tests only an order. Over 17 cases, the energy of an atom's whole removal from one flat face in r²SCAN+rVV10 put 28 of 38 like pairs (74%) in the measured order, where the mark was 75% and chance gives 50%. Those cases rest on seven slabs, and no other ligand or sort of surface was tested.", "A search with twice the effort and another seed led DFT to a form of one of the changed surfaces over 0.1 eV lower in 11 of 46 repeated cases (by up to 1.33 eV). Those repeats were made without any deeper search. On halides, slabs with 1.5 to 2.1 times the atoms changed 12 cases' energies by 0.076 eV on average (2.1% of their mean size), and by at most 0.22. VASP, on the same structures and where it found the same total moments, changed 26 cases' energies by 0.035 eV on average (1.3% of their mean size), and by at most 0.18. A finer k-mesh changed 24 cases' energies by 0.007 eV on average (0.2% of their mean size), and by at most 0.08.", "With two or more ligands on the atom, one search alone can miss a far lower form. ", "Molecules and crystals passed our check of the changes between like cases, against measured or tabulated enthalpies, which include the vibrations that these energies lack. r²SCAN+rVV10's mean errors, with their shares of the enthalpies' mean size, were 0.17 eV (5%) for 19 sublimations of halides, 0.10 eV (9%) for 13 gaseous dimers and adducts, 0.31 eV (33%) for 9 gas reactions that each exchange two to four F for Cl (half of it from InF₃ alone) and 0.33 eV (35%) for 4 reactions that form gaseous acetylacetonates. In the first two groups its values mostly lie above the enthalpies. On r²SCAN+rVV10's structures the four shares were 4, 8, 50 and 52% in HSE06-D3(BJ); 11, 10, 39 and 46% in rev-vdW-DF2; 43, 42, 41 and 53% in RPBE; 4, 5, 35 and 24% in ωB97M-V.", "Energies are electronic ones, extrapolated to no smearing, with no zero-point, thermal or entropy terms and no spin–orbit coupling. They hold for this slab and coverage, and the slab's size wasn't varied for this case.", "These are differences between minima. No barrier was calculated, nor any decomposition of the ligands, and each gas is the one written molecule, though some would condense or form larger ones."], "values": [{"quantity": "energy to take up the last ligand from its acid", "definition": "[the surface with 2 CH₃ on its Al atom and 2 F fewer] + CH₄ → [the surface with 3 CH₃ on its Al atom and 3 F fewer] + HF", "eV": {"r²SCAN+rVV10": 3.05, "HSE06-D3(BJ)": 2.85, "rev-vdW-DF2": 2.85, "RPBE": 2.84, "ωB97M-V": 2.95}, "agreement": "The 4 methods with dispersion agree on the sign, and span 0.20 eV, or 7% of r²SCAN+rVV10's value. RPBE, without dispersion, has the same sign as r²SCAN+rVV10."}, {"quantity": "energy for the atom to leave with its ligands", "definition": "[the surface with 3 CH₃ on its Al atom and 3 F fewer] → [the surface without its Al atom and 3 F] + Al(CH₃)₃", "eV": {"r²SCAN+rVV10": 2.05, "HSE06-D3(BJ)": 1.96, "rev-vdW-DF2": 1.8, "RPBE": 0.87, "ωB97M-V": 2.01}, "agreement": "The 4 methods with dispersion agree on the sign, and span 0.25 eV, or 12% of r²SCAN+rVV10's value. RPBE, without dispersion, has the same sign as r²SCAN+rVV10."}, {"quantity": "energy for the atom to leave as its plain halide", "definition": "[the starting surface] → [the surface without its Al atom and 3 F] + AlF₃", "eV": {"r²SCAN+rVV10": 3.51, "HSE06-D3(BJ)": 3.19, "rev-vdW-DF2": 2.85, "RPBE": 1.82, "ωB97M-V": 3.32}, "agreement": "The 4 methods with dispersion agree on the sign, and span 0.66 eV, or 19% of r²SCAN+rVV10's value. RPBE, without dispersion, has the same sign as r²SCAN+rVV10."}, {"quantity": "energy of the whole removal from this site", "definition": "[the starting surface] + 3 CH₄ → [the surface without its Al atom and 3 F] + Al(CH₃)₃ + 3 HF", "eV": {"r²SCAN+rVV10": 9.48, "HSE06-D3(BJ)": 8.77, "rev-vdW-DF2": 8.58, "RPBE": 7.42, "ωB97M-V": 9.1}, "agreement": "The 4 methods with dispersion agree on the sign, and span 0.90 eV, or 9% of r²SCAN+rVV10's value. RPBE, without dispersion, has the same sign as r²SCAN+rVV10."}, {"quantity": "energy of the whole removal from the bulk crystal", "definition": "[one Al atom's share of the bulk crystal] + 3 CH₄ → Al(CH₃)₃ + 3 HF", "eV": {"r²SCAN+rVV10": 9.4, "HSE06-D3(BJ)": 8.71, "rev-vdW-DF2": 8.56, "RPBE": 7.42, "ωB97M-V": 9.04}, "agreement": "The 4 methods with dispersion agree on the sign, and span 0.84 eV, or 9% of r²SCAN+rVV10's value. RPBE, without dispersion, has the same sign as r²SCAN+rVV10."}, {"quantity": "dimerisation energy of the product", "definition": "2 Al(CH₃)₃ → (Al(CH₃)₃)₂", "eV": {"r²SCAN+rVV10": -1.12, "HSE06-D3(BJ)": -1.05, "rev-vdW-DF2": -0.88, "RPBE": -0.45, "ωB97M-V": -0.97}, "agreement": "The 4 methods with dispersion agree on the sign, and span 0.24 eV, or 21% of r²SCAN+rVV10's value. RPBE, without dispersion, has the same sign as r²SCAN+rVV10."}, {"quantity": "energy to take up the last ligand from another reagent", "definition": "[the surface with 2 CH₃ on its Al atom and 2 F fewer] + Al(CH₃)₃ → [the surface with 3 CH₃ on its Al atom and 3 F fewer] + AlF(CH₃)₂", "eV": {"r²SCAN+rVV10": 0.88, "HSE06-D3(BJ)": 0.81, "rev-vdW-DF2": 0.74, "RPBE": 0.78, "ωB97M-V": 0.83}, "agreement": "The 4 methods with dispersion agree on the sign, and span 0.14 eV, or 16% of r²SCAN+rVV10's value. RPBE, without dispersion, has the same sign as r²SCAN+rVV10."}, {"quantity": "energy of the whole removal from this site by that reagent", "definition": "[the starting surface] + 2 Al(CH₃)₃ → [the surface without its Al atom and 3 F] + 3 AlF(CH₃)₂", "eV": {"r²SCAN+rVV10": 2.97, "HSE06-D3(BJ)": 2.65, "rev-vdW-DF2": 2.28, "RPBE": 1.24, "ωB97M-V": 2.76}, "agreement": "The 4 methods with dispersion agree on the sign, and span 0.69 eV, or 23% of r²SCAN+rVV10's value. RPBE, without dispersion, has the same sign as r²SCAN+rVV10."}], "notes": ["In the search for the surface with 3 CH₃ on its Al atom and 3 F fewer, the learned potential met a form 1.09 eV below its own lowest, in which a ligand was no longer bonded to the reacting atom, and which DFT didn't calculate. That form was passed over, so the state may be metastable.", "With 3 CH₃, the Al atom has moved 2.4 Å from its site, and is already partly removed.", "With 3 CH₃, a ligand is mainly bonded to a neighbouring Al atom."], "states": {"about": "All of these are r²SCAN+rVV10's, unless a key names another method. An atom's number is its place in the cell, and a bonded neighbour is any atom within about 1.3 times the sum of the covalent radii. A slab's gap and edges are those of the whole thin slab at its k-points, surface states and underside included, so they aren't the material's own. Where a molecule has no bound empty level, its LUMO is a state of its box. The dipole is the whole cell's, and is positive where its positive end is on top. Numbers differ from state to state. Positions are those of the reacting atom, its ligands and their bonded neighbours, or of the atoms around a vacancy, with the vacuum along +z.", "each": [{"state": "the starting surface", "formula": "Al₄₉F₁₄₇", "bonded_neighbours_Å": {"Al193": "F195 1.63, F181 1.83, F196 1.84, F194 1.84, F183 1.85"}, "bonds_that_tie_it_to_the_surface_Å": {"Al193": [1.83, 1.84, 1.84, 1.85]}, "bader_charges_e": {"Al193": 2.64}, "gap_eV": {"r²SCAN+rVV10": 6.67, "HSE06-D3(BJ)": 8.11}, "band_edges_from_the_vacuum_eV": {"r²SCAN+rVV10": {"highest_filled": -9.94, "lowest_empty": -3.27}, "HSE06-D3(BJ)": {"highest_filled": -11.13, "lowest_empty": -3.02}}, "dipole_e_Å": 0.18, "positions_Å": "F181 3.50 0.83 16.38; F183 1.04 3.36 16.57; Al193 2.30 2.06 16.99; F194 1.07 0.82 16.41; F195 2.34 2.02 18.61; F196 3.59 3.25 16.41"}, {"state": "the surface with 2 CH₃ on its Al atom and 2 F fewer", "formula": "Al₄₉C₂H₆F₁₄₅", "other_starts_relaxed_by_dft_lie_higher_by_eV": [0.56], "bonded_neighbours_Å": {"Al192": "F193 1.81, F181 1.86, C195 1.93, C199 1.94"}, "bonds_that_tie_it_to_the_surface_Å": {"Al192": [1.81, 1.86]}, "ligands'_bonds_to_metal_atoms_Å": ["CH₃: C195–Al192 1.93", "CH₃: C199–Al192 1.94"], "rise_from_its_starting_place_Å": 0.71, "bader_charges_e": {"Al192": 2.46, "C195": -0.78, "C199": -0.77, "sum over the ligands": -1.51}, "gap_eV": {"r²SCAN+rVV10": 4.15, "HSE06-D3(BJ)": 5.04}, "dipole_e_Å": 0.41}, {"state": "the surface with 3 CH₃ on its Al atom and 3 F fewer", "formula": "Al₄₉C₃H₉F₁₄₄", "other_starts_relaxed_by_dft_lie_higher_by_eV": [0.1, 0.1, 0.14], "bonded_neighbours_Å": {"Al191": "F192 1.77, C194 1.93, C198 1.93"}, "bonds_that_tie_it_to_the_surface_Å": {"Al191": [1.77]}, "ligands'_bonds_to_metal_atoms_Å": ["CH₃: C194–Al191 1.93", "CH₃: C198–Al191 1.93", "CH₃: C202–Al35 1.99, C202–Al191 2.57"], "rise_from_its_starting_place_Å": 1.09, "bader_charges_e": {"Al191": 2.41, "C194": -0.8, "C198": -0.77, "C202": -0.69, "sum over the ligands": -2.25}, "gap_eV": {"r²SCAN+rVV10": 4.73, "HSE06-D3(BJ)": 5.62}, "band_edges_from_the_vacuum_eV": {"r²SCAN+rVV10": {"highest_filled": -7.36, "lowest_empty": -2.63}, "HSE06-D3(BJ)": {"highest_filled": -8.0, "lowest_empty": -2.37}}, "dipole_e_Å": 0.86, "positions_Å": "Al35 3.89 0.41 14.93; Al191 1.45 0.11 18.08; F192 0.83 0.02 16.42; C194 0.81 1.70 18.94; H195 -0.17 1.52 19.40; H196 1.48 2.03 19.74; H197 0.68 2.55 18.25; C198 1.90 -1.64 18.77; H199 1.00 -2.11 19.18; H200 2.27 -2.32 18.00; H201 2.64 -1.59 19.57; C202 3.59 0.85 16.85; H203 2.75 1.54 16.96; H204 3.46 -0.10 17.40; H205 4.43 1.33 17.36"}, {"state": "CH₄", "formula": "CH₄", "bonded_neighbours_Å": {"H1": "C2 1.09"}, "bader_charges_e": {"H1": -0.01, "C2": 0.02}}, {"state": "HF", "formula": "HF", "bonded_neighbours_Å": {"H1": "F2 0.92"}, "bader_charges_e": {"H1": 0.72, "F2": -0.72}}, {"state": "the surface without its Al atom and 3 F", "formula": "Al₄₈F₁₄₄", "bonded_neighbours_Å": {"F180": "Al35 1.66", "F192": "Al45 1.66", "Al45": "F192 1.66, F173 1.84, F169 1.84, F182 1.85, F174 1.86, F168 1.90", "Al34": "F150 1.73, F173 1.76, F149 1.76, F148 1.76, F152 1.76", "Al47": "F146 1.73, F65 1.75, F169 1.76, F145 1.76, F175 1.76", "F182": "Al16 1.76, Al45 1.85", "Al16": "F101 1.73, F102 1.75, F100 1.76, F182 1.76, F103 1.76"}, "gap_eV": {"r²SCAN+rVV10": 6.76, "HSE06-D3(BJ)": 8.2}, "dipole_e_Å": 0.0, "positions_Å": "Al16 -2.95 3.88 14.53; Al34 3.98 3.88 14.53; Al45 0.55 3.86 14.92; Al47 0.38 0.41 14.53; F180 3.59 0.81 16.50; F182 -1.21 4.09 14.41; F192 0.24 4.27 16.49"}, {"state": "Al(CH₃)₃", "formula": "AlC₃H₉", "bonded_neighbours_Å": {"Al1": "C2 1.95, C10 1.95, C6 1.95"}, "bader_charges_e": {"Al1": 2.35, "C2": -0.75, "C6": -0.75, "C10": -0.75}, "homo_lumo_gap_eV": {"r²SCAN+rVV10": 5.76, "HSE06-D3(BJ)": 6.41}, "positions_Å": "Al1 8.61 8.16 8.60; C2 8.59 7.18 6.91; H3 7.78 6.46 6.83; H4 8.52 7.86 6.05; H5 9.53 6.63 6.78; C6 7.42 7.62 10.05; H7 7.60 6.58 10.34; H8 7.52 8.23 10.95; H9 6.37 7.66 9.74; C10 9.84 9.66 8.85; H11 9.34 10.53 9.27; H12 10.62 9.39 9.57; H13 10.35 9.97 7.93"}, {"state": "AlF₃", "formula": "AlF₃", "bonded_neighbours_Å": {"Al1": "F4 1.63, F3 1.63, F2 1.63"}, "bader_charges_e": {"Al1": 2.6, "F4": -0.87}}, {"state": "(Al(CH₃)₃)₂", "formula": "Al₂C₆H₁₈", "bonded_neighbours_Å": {"Al1": "C6 1.95, C2 1.96, C15 2.13, C10 2.13", "Al14": "C23 1.95, C19 1.95, C15 2.13, C10 2.13"}, "bader_charges_e": {"Al1": 2.39, "Al14": 2.39, "C23": -0.72}}, {"state": "AlF(CH₃)₂", "formula": "AlC₂H₆F", "bonded_neighbours_Å": {"Al1": "F2 1.66, C3 1.94, C7 1.94"}, "bader_charges_e": {"Al1": 2.41, "F2": -0.89, "C7": -0.77}}]}, "run_times": ["r²SCAN+rVV10 relaxation in our DFT code, with the learned potential PET-MAD choosing the steps, 9 runs (192 to 205 atoms): 95 to 353 s each on 16 vCPUs (AMD EPYC).", "r²SCAN+rVV10 single point in our DFT code, with a search for lower electronic states, 9 runs (192 to 205 atoms): 101 to 201 s each on 16 vCPUs (AMD EPYC, Intel Xeon).", "search for low forms with the learned potential PET-MAD and D3(BJ), 9 runs (192 to 205 atoms): 2,636 to 7,269 s each on 16 vCPUs (AMD EPYC, Intel Xeon).", "search for low forms with the learned potential PET-MAD and D3(BJ) (196 atoms): 4,768 s on 32 vCPUs (AMD EPYC).", "rev-vdW-DF2 single point in our DFT code, with a search for lower electronic states, 5 runs (192 to 205 atoms): 75 to 168 s each on 16 vCPUs (AMD EPYC, Intel Xeon).", "RPBE single point in our DFT code, with a search for lower electronic states, 5 runs (192 to 205 atoms): 63 to 95 s each on 16 vCPUs (AMD EPYC, Intel Xeon).", "HSE06-D3(BJ) single point in our DFT code, with a search for lower electronic states, 3 runs (196 to 205 atoms): 17 to 22 s each on one H200.", "ωB97M-V single point in our DFT code, with a search for lower electronic states, 3 runs (196 to 205 atoms): 52 to 55 s each on one H200.", "search for a molecule's low forms with the learned potential OrbMol-v2, 6 runs (2 to 25 atoms): 12 to 242 s each on 8 vCPUs (AMD EPYC).", "r²SCAN+rVV10 relaxation of a molecule in our DFT code, with the learned potential OrbMol-v2 choosing the steps, 6 runs (2 to 26 atoms): 12 to 42 s each on 16 vCPUs (AMD EPYC).", "r²SCAN+rVV10 single point of a molecule in our DFT code, with a search for lower electronic states, 6 runs (2 to 26 atoms): 29 to 67 s each on 8 vCPUs (AMD EPYC).", "rev-vdW-DF2 single point of a molecule in our DFT code, with a search for lower electronic states, 6 runs (2 to 26 atoms): 18 to 33 s each on 8 vCPUs (AMD EPYC).", "RPBE single point of a molecule in our DFT code, with a search for lower electronic states, 6 runs (2 to 26 atoms): 9 to 19 s each on 8 vCPUs (AMD EPYC).", "HSE06-D3(BJ) single point of a molecule in our DFT code, with a search for lower electronic states, 5 runs (2 to 13 atoms): 19 to 41 s each on 8 vCPUs (AMD EPYC).", "ωB97M-V single point of a molecule in our DFT code, with a search for lower electronic states, 3 runs (2 to 5 atoms): 63 to 72 s each on 8 vCPUs (AMD EPYC).", "HSE06-D3(BJ) single point in our DFT code, with a search for lower electronic states, 2 runs (192 atoms): 418 to 428 s each on 16 vCPUs (AMD EPYC).", "ωB97M-V single point in our DFT code, with a search for lower electronic states, 2 runs (192 atoms): 1,727 to 2,219 s each on 16 vCPUs (AMD EPYC).", "a run of our DFT code that needed more memory, 2 runs (10 to 13 atoms): 31 to 49 s each on 8 vCPUs (AMD EPYC).", "ωB97M-V single point of a molecule in our DFT code, with a search for lower electronic states, 3 runs (10 to 26 atoms): 17 to 19 s each on one H200.", "HSE06-D3(BJ) single point of a molecule in our DFT code, with a search for lower electronic states (26 atoms): 14 s on one H200.", "r²SCAN+rVV10 single point of the bulk crystal in our DFT code, with a search for lower electronic states (8 atoms): 4 s on 16 vCPUs (AMD EPYC).", "rev-vdW-DF2 single point of the bulk crystal in our DFT code, with a search for lower electronic states (8 atoms): 4 s on 16 vCPUs (AMD EPYC).", "RPBE single point of the bulk crystal in our DFT code, with a search for lower electronic states (8 atoms): 3 s on 16 vCPUs (AMD EPYC).", "HSE06-D3(BJ) single point of the bulk crystal in our DFT code, with a search for lower electronic states (8 atoms): 42 s on 16 vCPUs (AMD EPYC).", "ωB97M-V single point of the bulk crystal in our DFT code, with a search for lower electronic states (8 atoms): 23 s on one H200."]}